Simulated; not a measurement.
{"fragment": "cyclo[C(CH3)CH2CH2CH2CH2]", "formula": "C6H11", "face": "HfSi(210)", "about": "Part of a network of reactions for the thermal atomic layer deposition of HfSi on itself. The slab was cut from the crystal at rev-vdW-DF2's lattice (a = 6.878, b = 3.778, c = 5.234 Å), and is 6.0 Å thick, with its lowest 42% of atoms held and Si outermost. In rev-vdW-DF2 it had the lowest surface energy of 39 endings of 9 low-index faces that aren't polar, each in its smallest cell, at chemical potentials midway between those of the film's equilibria with its two neighbouring solids. In rev-vdW-DF2's tests of this slab with Cl, CO and an adatom, a finer k-mesh than the energies' moved an energy of adsorption by up to 0.004 eV (0.2%), a wider cell (where the site was the same) by 0.009 eV (0.5%), and more held layers by 0.07 eV (4.1%), where the percentages are of those energies' mean size.", "method": "Plane-wave PAW DFT. rev-vdW-DF2 made the structures and vibrations, from starts that learned potentials proposed, and r²SCAN+rVV10, optB88-vdW and RPBE are single points on those structures. optB88-vdW is close kin to rev-vdW-DF2, so their agreement shows little, and RPBE has no dispersion, so it binds large fragments too weakly. A star marks what is adsorbed. Each fragment is alone in its cell on a clean face, where a film that grows is crowded and rough. Energies are electronic, with no zero-point energy unless they say so. The slab is Hf24Si24, with its lowest 20 atoms held, in a cell of 1.07 nm² by 25 Å, with a dipole correction. Its k-mesh is 2×2 shifted for structures and 3×3 for energies, which are extrapolated from a Gaussian smearing of 0.2 eV. Each energy had a search for lower electronic states. rev-vdW-DF2's also tested for a magnet, and the other methods have spin only where it found one. Free molecules and solids were relaxed in rev-vdW-DF2 too, in cells and meshes of their own, and each method has one cutoff for them and the slab. Atoms count as bonded within 1.22 times the sum of their covalent radii plus 0.1 Å, and hollows of different stacking aren't told apart. Wavenumbers are with the slab held still, so by the reduced mass the stretch of a bond to one of its atoms is too low, by up to about half where that atom is much the lighter.", "search": "The learned potential PET-MAD relaxed 112 starts, which were made by docking it at random sites. It then tried 96 changes to the lowest. Another learned potential relaxed 144 more starts. DFT relaxed 5 of the proposed structures.", "known_errors": ["Against 9 binding energies of H, O and small molecules on Ru, Rh and Ir, derived from measurements, the mean absolute error was 0.33 eV (29% of the mean size) in rev-vdW-DF2, 0.49 (43%) in r²SCAN+rVV10, 0.33 (29%) in optB88-vdW and 0.29 (25%) in RPBE. In rev-vdW-DF2, all of them were too strong. RPBE's error is mostly that of NH₃ and two alkanes, which it binds too weakly or not at all. In rev-vdW-DF2, 7 differences between them of over 0.2 eV (0.61 on average) were 25% off, and 100% had the right sign. So rev-vdW-DF2 missed our pass mark (0.2 eV and 25%, with differences under 50% off and 85% right in sign). Trends between faces are barely tested. No measured case had a halogen, a precursor or a large ligand, or was on Mo or a compound.", "A random 75 early fragments were searched again, about three times as hard and from another seed. In rev-vdW-DF2 that found a state over 0.1 eV lower (3% of a mean formation energy) in 6 of them, by at most 0.8 eV. The larger ones among them had had about 50 to 65 starts on PET-MAD, where later ones have 112."], "formation_energy_eV": {"reaction": "6 CH4(g) → cyclo[C(CH3)CH2CH2CH2CH2]* + 6.5 H2(g)", "rev-vdW-DF2": 4.09, "r²SCAN+rVV10": 4.66, "optB88-vdW": 4.06, "RPBE": 6.14, "range": "2.08 eV, 44% of their mean size (0.60 eV without RPBE)", "signs": "agree"}, "in_rev-vdW-DF2": {"bonded": "C to 1 Hf; C to 1 Si", "bonds_to_the_slab_Å": {"C1–Hf(s)": [2.76], "C5–Si(s)": [2.01]}, "own_bonds_Å": {"C1–C5": 1.52, "C5–C6": 1.54, "C6–C9": 1.55, "C9–C12": 1.55, "C5–C15": 1.54, "C12–C15": 1.53}, "bader_charge_e": -0.63, "bader_charges_e": {"C1": -0.06, "C5": -0.48, "C6": 0.03, "C9": 0.03, "C12": 0.05, "C15": 0.03}, "work_function_eV": {"clean": 4.4, "with_it": 3.7}, "d_band_centre_of_the_bonded_atoms_when_clean_eV": 1.36, "largest_move_of_a_slab_atom_Å": 0.12, "poses_and_their_eV_above_it_on_the_structures_mesh": [["C to 1 Hf; C to 1 Si", 0.0], ["C to 1 Hf; C to 1 Si; H to 1 Hf", 0.05], ["C to 1 Hf (×2); H to 1 Hf", 0.17], ["C to 1 Hf (×2); H to 1 Hf", 0.22], ["C to 1 Hf", 0.34]], "structure_Å": "C1 0.00 0.00 2.22; H2 0.49 0.91 1.80; H3 0.43 -0.94 1.78; H4 0.33 -0.02 3.28; C5 -1.51 0.05 2.07; C6 -2.15 1.27 2.75; H7 -2.02 2.21 2.18; H8 -1.66 1.42 3.73; C9 -3.64 0.90 2.95; H10 -4.01 1.26 3.92; H11 -4.27 1.36 2.17; C12 -3.70 -0.65 2.86; H13 -4.25 -1.12 3.69; H14 -4.26 -0.97 1.95; C15 -2.24 -1.11 2.78; H16 -2.11 -2.09 2.28; H17 -1.82 -1.20 3.80; Hf(s) 0.82 -0.04 -0.41; Si(s) -1.98 -0.09 0.12"}, "run_times": ["a search for a fragment's poses with the learned potential PET-MAD (65 atoms): 454 s on 16 vCPUs (AMD EPYC).", "relaxations with a learned potential, and not DFT (65 atoms): 47 s on one shared H100.", "rev-vdW-DF2 relaxation of a slab, 6 runs (48 to 65 atoms): 69 to 363 s each on 16 vCPUs (AMD EPYC, Intel Xeon).", "rev-vdW-DF2 single point on a slab, with a search for lower electronic states, 3 runs (48 to 65 atoms): 46 to 426 s each on 16 vCPUs (AMD EPYC, Intel Xeon).", "r²SCAN+rVV10 single point on a slab, with a search for lower electronic states, 2 runs (48 to 65 atoms): 94 to 149 s each on 16 vCPUs (AMD EPYC, Intel Xeon).", "optB88-vdW single point on a slab, with a search for lower electronic states, 2 runs (48 to 65 atoms): 55 to 88 s each on 16 vCPUs (Intel Xeon).", "RPBE single point on a slab, with a search for lower electronic states, 2 runs (48 to 65 atoms): 33 to 56 s each on 16 vCPUs (AMD EPYC, Intel Xeon).", "rev-vdW-DF2 force constants of an adsorbate by finite differences in the DFT code, 3 runs (65 atoms): 393 to 820 s each on 16 vCPUs (AMD EPYC)."]}